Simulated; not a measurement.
{"formula": "GdBO3", "space_group": "C2/c", "property": "magnetic ground state among collinear orders", "method": {"name": "r²SCAN", "program": "dft", "known_error": "On compounds whose moments are Gd's in our tests, it told rightly whether a magnet has a net moment or is an antiferromagnet in 74 of 88, and gave a net moment to 14 of the 68 antiferromagnets. Its competing phases and elements may have used one too. Put on one zero, their energies agreed within 0.13 meV per atom in nine of ten, but about one magnetic run in fifty ended in another state."}, "notes": ["The moments are spins alone, and a site's is that within a sphere whose radius is about 0.4 of its atom's shortest bond.", "A label such as Gd1 counts that element's sites, in the structure's order.", "The gap in r²SCAN is typically 20 to 30% too narrow, by our tests."], "caution": "Some of these results are doubtful; see the notes after them.", "values": {"magnetic_order": "antiferromagnetic", "kind_of_order_is_decided_in_this_method": false, "net_moment_μB_per_formula_unit": 0.0, "site_moments_μB": {"Gd1": [6.87, -6.87], "Gd2": [6.86, -6.86]}, "list_of_orders": [{"order": "the ground state's order (spins opposed in all of the Gd2–Gd2 pairs at 3.77 Å, half of the Gd1–Gd2 pairs at 3.78 Å, all of the Gd2–Gd2 pairs at 4.44 Å, half of the Gd1–Gd2 pairs at 4.46 Å and all of the Gd1–Gd1 pairs at 5.87 Å)", "energy_meV_per_magnetic_atom": -1.6}, {"order": "spins opposed in all of the Gd2–Gd2 pairs at 3.77 Å, half of the Gd1–Gd2 pairs at 3.78 Å, all of the Gd2–Gd2 pairs at 4.44 Å, half of the Gd1–Gd2 pairs at 4.46 Å and none of the Gd1–Gd1 pairs at 5.87 Å", "energy_meV_per_magnetic_atom": -1.6}, {"order": "spins opposed in all of the Gd2–Gd2 pairs at 3.77 Å, half of the Gd1–Gd2 pairs at 3.78 Å, none of the Gd2–Gd2 pairs at 4.44 Å, half of the Gd1–Gd2 pairs at 4.46 Å and all of the Gd1–Gd1 pairs at 5.87 Å", "energy_meV_per_magnetic_atom": -1.6}, {"order": "parallel spins", "energy_meV_per_magnetic_atom": 0}]}, "measured": ["Measured: saturation moment per atom 1.32 μB (powder, 2 K, magnetisation saturated in 9 T)."], "structure": {"cell": {"a": 11.48, "b": 6.638, "c": 9.675, "beta": 112.89}, "sites": [["Gd", "4c", 0.25, 0.25, 0], ["Gd", "8f", 0.0858, 0.2433, 0.4993], ["B", "4e", 0, 0.8208, 0.25], ["B", "8f", 0.1185, 0.4637, 0.247], ["O", "4e", 0, 0.3692, 0.25], ["O", "8f", 0.0475, 0.0691, 0.8898], ["O", "8f", 0.1062, 0.3105, 0.7479], ["O", "8f", 0.1257, 0.409, 0.1058], ["O", "8f", 0.2205, 0.409, 0.3868]], "relaxed_in": "r²SCAN", "starting_structure": "a calculated one from the Materials Project"}, "ground_state": {"method": "r²SCAN", "program": "dft", "energy_above_hull_meV_per_atom": 0}, "notes_on_the_results": {"notes": ["By their coarse meshes of k-points, the list's energies can be several meV off.", "The magnetic order is undecided, since the lowest states are too close to rank with confidence. One of them has a net moment of 2.3 μB per formula unit, and the values are for another. Spins are opposed in all of the Gd2–Gd2 pairs at 3.77 Å and in half of the Gd1–Gd2 pairs at 3.78 Å.", "This is the lowest state found from 18 collinear starts. The list's distances and energies, per Gd, are from rougher runs with fewer k-points, on the structure relaxed from parallel spins. With the full k-points, and relaxed only where that promised a gain, this state lies 1.6 meV per Gd below parallel spins. Relaxing this order promised next to no gain, so its structure is the one to which the parallel start relaxed. The gap depends on the order: in r²SCAN and on the same k-points, another state, with a net moment of 2.3 μB per formula unit, has a gap that is 0.08 eV narrower. In the rougher runs, an opposed order at −1.5 meV per Gd has a gap in r²SCAN that is 0.24 eV wider than parallel spins'. The list leaves out further states, from −1.5 up."]}}